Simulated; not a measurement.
{"formula": "ZnSiN2", "space_group": "Pna2_1", "property": "point defect", "of": {"defect": "N vacancy", "site": ["N", "4a", 0.1077, 0.1519, 0.4055]}, "method": {"name": "HSE06 supercell at one k-point, with the atoms relaxed from where r²SCAN left them after a search in PBEsol, and corrected for its size, with r²SCAN's changes of energy in a larger supercell of 160 atoms", "program": "VASP 6.6.1, with our DFT code for the band gap and the permittivities, and pydefect 0.10.1 for the correction", "known_error": "Seven anion vacancies' levels were 0.5 eV from measured ones on average; those tests had no larger supercell and no relaxation in the hybrid."}, "notes": ["An element's sites are numbered in the order in which the structure lists them.", "The remaining notes are on the crystal's structure and ground state.", "The gap in r²SCAN is typically 20 to 30% too narrow, by our tests."], "caution": "Some of these results are doubtful; see the notes after them.", "values": {"host_band_gap_eV": 4.83, "stable_charges": [3, 1, 0, -1, -2], "further_charges_may_be_stable": true, "transition_levels": [{"charges": "+3/+1", "above_valence_band_eV": 0.88, "below_conduction_band_eV": 3.95}, {"charges": "+1/0", "above_valence_band_eV": 3.65, "below_conduction_band_eV": 1.18}, {"charges": "0/-1", "above_valence_band_eV": 3.93, "below_conduction_band_eV": 0.9}, {"charges": "-1/-2", "above_valence_band_eV": 4.7, "below_conduction_band_eV": 0.13}], "capture_of_a_carrier": {"charge_before": 0, "captures": "hole", "zero_phonon_line_eV": 3.65, "relaxation_energy_eV": 0.84, "mean_phonon_energy_meV": 62, "huang_rhys_factor": 13.7, "classical_barrier_to_nonradiative_capture_eV": 2.34, "emission_peak_if_radiative_eV": 2.81, "emission_width_at_300_K_eV": 0.59}}, "structure": {"cell": {"a": 5.235, "b": 6.254, "c": 5.022}, "sites": [["Zn", "4a", 0.0836, 0.1245, 0], ["Si", "4a", 0.0727, 0.6251, 0.001], ["N", "4a", 0.0555, 0.5988, 0.3469], ["N", "4a", 0.1077, 0.1519, 0.4055]], "relaxed_in": "r²SCAN", "starting_structure": "a calculated one from the Materials Project"}, "ground_state": {"method": "r²SCAN", "program": "our DFT code", "energy_above_hull_meV_per_atom": 0, "magnetic_order": "none"}, "notes_on_the_results": {"notes": ["Charges from +3 to −3 were calculated, in a supercell of 64 atoms whose images lie 9.6 Å apart. There, at one mean-value k-point, away from Γ, VASP relaxed 38 defect structures with PBEsol, and then, with r²SCAN, the best at each charge that the defect held. A relaxation stops, often at its first step in the second functional, once it is predicted to gain under 4 meV more in the first or 8 meV in the second, and that gain is counted. One that runs out of steps may have up to 50 meV left. The size correction (after Kumagai and Oba) uses a static permittivity of 9.0 to 9.8 by axis. Each of two sites of N had its own search through the charges. The numbers here are for the site N2, on which the defect costs least in r²SCAN, to within 0.1 eV, in mid-gap.", "VASP then relaxed the perfect cell and seven of the defect's structures in HSE06, on the same lattice. The perfect cell's atoms moved by up to 0.01 Å, which gained 0.01 eV, and the defect's structures were given the same moves beforehand. The valence-band top is the perfect cell's highest level, moved by r²SCAN's step from its k-point to the true top. The gap of 4.83 eV is HSE06's by our DFT code on r²SCAN's structure, less the 0.02 eV by which relaxing narrowed it at the cell's k-point.", "With r²SCAN, VASP also relaxed the states that are stable or nearly so in a larger supercell, of 160 atoms whose images lie 12.5 Å apart, and corrected them likewise. That changed their energies by +0.04 eV at +3, +0.05 eV at +2, +0.05 eV at +1, +0.02 eV at 0, +0.01 eV at −1, +0.05 eV at −2 and +0.11 eV at −3. HSE06 wasn't run in that cell, and its energies at those charges are given the same changes.", "As the Fermi level rises through the gap, the defect's charge seems to go from +3 to +1, then 0, then −1, then −2. (+3/+1) lies 0.88 eV above the valence-band top and 3.95 eV below the conduction-band bottom. It takes more than one electron at once (negative U), and there the charge +2 lies 0.11 eV higher. (+1/0) lies 3.65 eV above the valence-band top and 1.18 eV below the conduction-band bottom. (0/−1) lies 3.93 eV above the valence-band top and 0.90 eV below the conduction-band bottom. (−1/−2) lies 4.70 eV above the valence-band top and 0.13 eV below the conduction-band bottom.", "Counting from the valence-band top, the study from r²SCAN's energies, in HSE06's gap of 4.85 eV on r²SCAN's structure, has (+3/+1) at 0.90 eV; (+1/0) at 3.62 eV; (0/−1) at 3.96 eV; (−1/−2) at 4.66 eV.", "At a charge of +3, its 2 nearest Si (at first 1.75 Å away) move about 0.5 Å outwards, and its 2 nearest Zn (at first 2.06 Å away) move about 0.4 Å outwards. At a charge of +1, its 2 nearest Si (at first 1.75 Å away) move about 0.05 Å outwards, and its 2 nearest Zn (at first 2.06 Å away) move about 0.1 Å outwards. At a charge of 0, with one unpaired electron and 55% of the atoms' spin on one Si and two Zn, its 2 nearest Si (at first 1.75 Å away) move about 0.05 Å inwards, and its 2 nearest Zn (at first 2.06 Å away) move about 0.05 Å inwards. At a charge of −1, its 2 nearest Si (at first 1.75 Å away) move by up to 0.3 Å inwards, and its 2 nearest Zn (at first 2.06 Å away) move about 0.15 Å inwards. At a charge of −2, with one unpaired electron and 39% of the atoms' spin on two Zn, its 2 nearest Si (at first 1.75 Å away) move by 0.1 to 0.5 Å inwards, and its 2 nearest Zn (at first 2.06 Å away) move about 0.15 Å inwards.", "The defect's own relaxation in HSE06 gained 0.01 eV at +3, 0.01 eV at +2, 0.01 eV at +1, 0.01 eV at 0, 0.01 eV at −1, 0.01 eV at −2 and 0.01 eV at −3.", "At a charge of 0 the defect can capture a hole from the valence-band top, which frees 3.65 eV. The atoms then move, by 2.4 amu^½ Å in mass-weighted distance, and give 0.84 eV to phonons, so the emission peaks at 2.81 eV. Of that relaxation, 0.24 eV is the correction for the cell's size, mostly for the ions' polarisation beyond it. The motion and its forces are only those within the cell. By the forces that set off that motion, the phonons' mean energy is 62 meV, and so the Huang–Rhys factor is 14. That makes the band 0.54 eV wide at half its height in the cold, and 0.59 eV at 300 K. The two states' parabolas cross 2.3 eV up, which is the classical barrier to capture without light. Any error in HSE06's gap passes into these energies. Stiff modes rule the phonons' mean energy, so the Huang–Rhys factor is a lower bound. In our one test, HSE06 put the emission of C in GaN 0.6 eV too low.", "That near the conduction-band bottom, and at so high a charge, (−1/−2) may not lie in the gap at all, given the error of the correction for the cell's size.", "The levels on the other site are only for information, and are from r²SCAN's energies in the first supercell, counted from HSE06's valence-band top. On N1 it costs 0.03 eV less in mid-gap, and has (+3/+1) at 0.77 eV; (+1/0) at 3.48 eV; (0/−1) at 3.97 eV.", "The study in r²SCAN has these doubts, which the hybrid hasn't tested. A separate search, for the crystal's doping limits, found this defect lower in the first supercell, with a formation energy at the valence-band top of 7.99 eV at a charge of −1, though perhaps on another site. So a stable charge or a level may be missing or wrong here.", "HSE06 often makes so wide a gap too narrow, by a few tenths of an eV or, in the widest, by over 2 eV, so levels may lie further from one edge or both than is given, and one just inside the true gap may be missed."]}, "run_times": {"this_property": ["Our DFT code, r²SCAN single point (16 atoms, 72 k-points): 8 s on 4 vCPUs (Intel Xeon 6975P-C).", "Our DFT code, HSE06 single point with band energies (16 atoms, 36 k-points, bands at 8 k-points): 66 s on 16 vCPUs (AMD EPYC).", "Our DFT code, r²SCAN single point with band energies (16 atoms, 108 k-points, bands at 4 k-points): 10 s on 4 vCPUs (AMD EPYC).", "Our DFT code, r²SCAN DFPT Γ-point phonons, permittivity and Born charges with their ground state (16 atoms, 72 k-points, further k-points of its own for the field's response): 4 s on one H100 GPU.", "pydefect, finite-size charge corrections, 58 runs: 2 to 3 s each on 4 vCPUs, summing to 2.4 min.", "Its runs, timed or not, include those on the perfect crystal, and the semilocal search for the defect's structures."]}}